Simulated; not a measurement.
{"title": "Cl₂ breaking the Ge–Ge back bond of (*Ge)(*Si)GeCl₂, on Si₀.₅Ge₀.₅(100)-(2×1), with one Cl on each dimer atom (after 1 Cl₂), at site 5", "sort": "cleavage of a back bond", "process": "chemical etching, by neutral molecules or atoms in a vacuum, with no ions, light or solvent", "equation": "(*Ge)(*Si)GeCl₂ + Cl₂(g) → (*Si)GeCl₃ + *GeCl", "notation": "A star marks an atom that is bound to the rest of the solid, a dot a dangling bond, and (g) one molecule or atom in the gas.", "surface": "Si₀.₅Ge₀.₅(100)-(2×1), with one Cl on each dimer atom. The surface had already been through (*Ge)(*Si)(*SiCl)GeCl + Cl₂(g) → (*Ge)(*Si)GeCl₂ + *SiCl₂. Each earlier step gave the lowest such product that a search found, whatever its barrier.", "molecules": ["Cl₂, chlorine"], "series": [{"series": "A molecule breaks one of a surface atom's bonds (the proton's relay: none; the surface: Si₀.₅Ge₀.₅(100)-(2×1), with one Cl on each dimer atom; the site: 5; the bond: to *Ge (a back bond); the atom's end groups: Cl₂; the atom's bonds to the solid: 2; the earlier steps: 1 × Cl₂)", "what_changes": "the etchant", "here": "Cl₂"}, {"series": "A molecule breaks one of a surface atom's bonds (the etchant: Cl₂; the proton's relay: none; the surface: Si₀.₅Ge₀.₅(100)-(2×1), with one Cl on each dimer atom; the site: 5; the atom's end groups: Cl₂; the atom's bonds to the solid: 2; the earlier steps: 1 × Cl₂; the kind of bond: one to the solid)", "what_changes": "the bond", "here": "to *Ge (a back bond)"}, {"series": "A molecule breaks one of a surface atom's bonds (the etchant: Cl₂; the proton's relay: none; the atom's end groups: Cl₂; the atom's bonds to the solid: 2; the earlier steps: 1 × Cl₂; the kind of bond: one to the solid)", "what_changes": "the surface and its site, and where an atom has unlike bonds the one that breaks", "here": "Si₀.₅Ge₀.₅(100)-(2×1), with one Cl on each dimer atom; site 5; (*Ge)(*Si)GeCl₂; bond to *Ge (a back bond)"}, {"series": "A molecule breaks one of a surface atom's bonds (the etchant: Cl₂; the proton's relay: none; the surface: Si₀.₅Ge₀.₅(100)-(2×1), with one Cl on each dimer atom; the site: 5; the atom's end groups at first: Cl; the kind of bond: one to the solid; the earlier steps' gas: Cl₂)", "what_changes": "the number of earlier steps on that atom, and where an atom has unlike bonds the one that breaks", "here": "1, (*Ge)(*Si)GeCl₂, bond to *Ge (a back bond)"}, {"series": "A molecule breaks one of a surface atom's bonds (the etchant: X₂; the proton's relay: none; the surface: Si₀.₅Ge₀.₅(100)-(2×1), with one X on each dimer atom; the site: atom 54, (*Ge)(*Si)GeX₂; the bond: to *Ge (a back bond); the atom's end groups: X₂; the atom's bonds to the solid: 2; the earlier steps: 1 × X₂)", "what_changes": "the halogen X", "here": "Cl"}], "method": {"slab": "The slab was cut from the bulk crystal, with 7 atomic layers and an H-capped back. The lowest 2 layers and their H are held. For this record DFT relaxed all but the 32 held atoms of the slab's 82 (Ge₂₈Si₂₈H₁₆Cl₁₀), in a periodic cell of 11.07 by 11.07 Å at 90° (1.22 nm²) that is 30 Å high. The cell's sides and the held atoms' places were set beforehand, with our DFT code, another plane-wave PAW code.", "dft": "Plane-wave PAW DFT in VASP 6.6.1, with a cutoff of 500 eV, a 2×2 mesh of k-points shifted from Γ by 0.5 and 0.5 of a step, Gaussian smearing of 0.01 eV and a dipole correction. Each gas is one molecule in a box, at the same cutoff. The PAW datasets are VASP's Cl_h, Ge_GW, Ge_d, H_GW and Si, whose projectors are applied in real space on slabs. Of an element's two, the one with the d shell as valence is for its atoms in the bonds that the search named, those that leave, those bound to N, O or F before the step, and a gas's. Structures were converged on r²SCAN+rVV10's own forces, to 0.03 eV/Å unless a doubt says otherwise, by our optimiser, in which a learned potential only chooses the next point. Each energy is then a single point from a fresh start, with its total moment held at a whole number. Where a closed shell on a slab had orbitals that polarise easily, or a narrow gap, a start with opposed moments was tried too, and a triplet if that won, if the gap was narrow or, in r²SCAN+rVV10, if one atom had filled and empty levels close together. A molecule with a small gap was tried at other total moments. Other methods began from r²SCAN+rVV10's moments, and on a slab kept an open shell's total. The lowest state is given, and that search can miss a lower one. The values in HSE06-D3(BJ), rev-vdW-DF2 and RPBE are such single points on r²SCAN+rVV10's structures, and not those methods' own minima or saddles. RPBE has no dispersion term, so can put a state that dispersion binds, as it does a large adsorbed molecule, far too high. Short launches in RPBE start each run, seed its spins, and print the charges of r²SCAN+rVV10's orbitals, which they then hold still. Their energies and forces, of which VASP can warn, aren't used. HSE06's exact exchange is on VASP's coarser grid (PRECFOCK = Fast), which by an estimate puts about 1% of such cases off by 0.02 to 0.05 eV, or over 10% of a small value.", "search": "Paths were searched with the potential PET-MAD (PET-MAD-S 1.6, learned from r²SCAN without spin), with D3(BJ) added. From 1 choice of reacting atoms it relaxed 100 poses with the bonds half made, tried to climb from 6 of them to saddles, and drove the bonds from 26 other starts, and found 21 paths, repeats included. One of the lowest paths was then tried in DFT. Each saddle has a negative curvature in DFT, and was followed down on both sides. A lower path, or another reaction altogether, may exist. Any barrier between the gas and the path's start wasn't searched for in DFT. Beside those counts, a second search from 26 new starts, with another learned potential, offered DFT no further path. Paths that begin after some other reaction were refused. The lowest product was also sought by a second search, from new starts. DFT also relaxed an adsorbed form that an earlier search had met on this surface, for this step or another. That gave the adsorbed complex.", "clusters": "A value “on a cluster” is the slab's in HSE06-D3(BJ), plus the named method's less HSE06-D3(BJ)'s on H12Cl4Ge4Si2, which is cut from each structure around the reacting atoms, with H on its 12 cut bonds. A gas is its own cluster. Those runs are PySCF's, all-electron and scalar-relativistic (X2C), with density fitting and no counterpoise correction. The functionals are in x2c-TZVPPall with added diffuse functions, and the VV10 and rVV10 terms are evaluated on densities that were converged without them. Whatever the cluster leaves out, such as most of a molecule's binding by dispersion, stays the hybrid's. As a test of the cut, the change from r²SCAN+rVV10 to HSE06-D3(BJ) in the reaction energy differs by 0.06 eV between cluster and slab, or 3% of that value. In six steps of deposition, ωB97M-V's values on a cluster lay a mean 0.07 eV (6%) from its values on the whole slab in our DFT code, mostly binding more, and 0.19 eV (25%) for one adsorption.", "zero_point_terms": "They are harmonic, from the vibrations of 10 atoms at and around the reacting bonds, with all the others held. DFT's are from central differences of 0.03 Å, which soften the turning of an X–H, so that a free H₂'s or HF's reads up to about 200i cm⁻¹. "}, "known_errors": ["Where 17 saddles from the same search were set against experiments, mostly for small molecules on silicon and metals, r²SCAN+rVV10's energy from the gas was off by 0.38 eV on average (70% of their mean size), and too low in 16. Against seven measured activation energies of eliminations from silanes, halodisilanes and germanes in the gas, r²SCAN+rVV10 with zero-point terms was off by 0.18 eV on average (8%), and missed our mark on the changes between like reactions (0.28 eV off, or about 100% of their mean size). On those molecules ωB97M-V (7%) and CCSD(T) (5%) met our marks. The highest step of one atom's removal didn't predict the measured activation energies of eight whole etches of Si and SiO₂, and missed our mark. Three of those, all by halogens or their atoms, had a stage for which no path to a stable product was found, and the other five were off by 0.8 eV on average (about 80%). These checks, and any counts of repeated searches, are from calculations in our DFT code, another code. The quickest 26 of 28 steps that were searched afresh in both codes had the same sort of outcome, though in one a search found only a part of the path. Their r²SCAN+rVV10 barriers and other energies differed by a mean 0.018 eV (under 2%), and by at most 0.05 eV but for two reaction energies (0.13 and 0.28 eV), whose searches probably found different products. The other 2 weren't compared.", "In a random 44 steps with a whole barrier, a harder search from another seed moved that by a mean 0.04 eV (3%), and lowered no highest saddle by over 0.05 eV, but in two it found only a barrier 0.3 or 0.5 eV (5 or 48%) higher. Of eight with a partial or stray path, it lowered one by 1.05 eV (75% of those barriers' mean). Of 11 with no barrier, it gave a saddle in one. ", "Energies are electronic ones, extrapolated to no smearing, with no zero-point, thermal or entropy terms and no spin–orbit coupling. They hold for this slab and coverage, and the slab's size wasn't varied for this case.", "A surface that earlier steps prepared may not be in its lowest form. "], "doubts": ["In this step both of the molecule's halves form new bonds. A step in which one atom is taken and the rest escapes as a radical wasn't searched, and may be easier.", "The alloy is one random arrangement, with each layer half Ge and every dimer Si–Ge, whereas Ge gathers at a real face.", "Some of these results are doubtful; see the notes after them."], "reacting_bonds": {"mechanism_searched": "The reacting Ge atom gains Cl, and the Ge atom from which it parts gains Cl.", "site_and_mechanism": "directly", "bonds_to_form": ["Ge54–Cl83", "Ge46–Cl84"], "bonds_to_break": ["Cl83–Cl84", "Ge54–Ge46"]}, "outcome": "One saddle was found on the path.", "values": [{"quantity": "barrier", "definition": "The energy of the saddle less that of the adsorbed complex. The path itself starts 0.19 eV above the latter, and no barrier between those two was calculated.", "eV": {"r²SCAN+rVV10": 0.57, "HSE06-D3(BJ)": 0.7, "rev-vdW-DF2": 0.5, "RPBE": 1.21, "ωB97M-V on a cluster": null}, "agreement": "The slab's 3 methods with dispersion span 0.20 eV, or 35% of r²SCAN+rVV10's value.", "zero_point_term_to_add_eV": {"r²SCAN+rVV10": 0.0}}, {"quantity": "saddle's energy from the gas", "definition": "The energy of the saddle less that of the reactants apart. It's negative where the saddle lies below the gas's level.", "eV": {"r²SCAN+rVV10": 0.34, "HSE06-D3(BJ)": 0.49, "rev-vdW-DF2": 0.28, "RPBE": 1.32, "ωB97M-V on a cluster": 0.73}, "agreement": "The slab's 3 methods with dispersion agree on the sign, and span 0.21 eV, or 62% of r²SCAN+rVV10's value. RPBE, without dispersion, has the same sign as r²SCAN+rVV10.", "zero_point_term_to_add_eV": {"r²SCAN+rVV10": 0.01}}, {"quantity": "reverse barrier", "definition": "The energy of the saddle less that of the path's end.", "eV": {"r²SCAN+rVV10": 2.27, "HSE06-D3(BJ)": 2.25, "rev-vdW-DF2": 1.96, "RPBE": 1.87, "ωB97M-V on a cluster": 2.59}, "agreement": "The slab's 3 methods with dispersion span 0.31 eV, or 14% of r²SCAN+rVV10's value.", "zero_point_term_to_add_eV": {"r²SCAN+rVV10": -0.03}}, {"quantity": "largest rise", "definition": "Each method's own largest rise from one state to a later one, between the reactants and the products, among the states that it calculated. In r²SCAN+rVV10 it's from the adsorbed complex to the saddle.", "eV": {"r²SCAN+rVV10": 0.57, "HSE06-D3(BJ)": 0.7, "rev-vdW-DF2": 0.5, "RPBE": 1.32, "ωB97M-V on a cluster": null}, "agreement": "The slab's 3 methods with dispersion span 0.20 eV, or 35% of r²SCAN+rVV10's value.", "zero_point_term_to_add_eV": {"r²SCAN+rVV10": 0.0}}, {"quantity": "adsorption energy", "definition": "The energy of the adsorbed complex less that of the reactants apart. It's negative where the gas binds, before it reacts. Only places near the reacting sites were searched.", "eV": {"r²SCAN+rVV10": -0.22, "HSE06-D3(BJ)": -0.21, "rev-vdW-DF2": -0.22, "RPBE": 0.11, "ωB97M-V on a cluster": null}, "agreement": "The slab's 3 methods with dispersion agree on the sign, and span 0.01 eV, or 5% of r²SCAN+rVV10's value. RPBE, without dispersion, has the opposite sign to r²SCAN+rVV10.", "zero_point_term_to_add_eV": {"r²SCAN+rVV10": 0.01}}, {"quantity": "reaction energy", "definition": "The energy of the path's end less that of the reactants apart. It's negative where the step releases energy. The product is the minimum in which this path ends, and may not be the lowest.", "eV": {"r²SCAN+rVV10": -1.93, "HSE06-D3(BJ)": -1.76, "rev-vdW-DF2": -1.68, "RPBE": -0.56, "ωB97M-V on a cluster": -1.87}, "agreement": "The slab's 3 methods with dispersion agree on the sign, and span 0.25 eV, or 13% of r²SCAN+rVV10's value. RPBE, without dispersion, has the same sign as r²SCAN+rVV10.", "zero_point_term_to_add_eV": {"r²SCAN+rVV10": 0.04}}], "rate_constants": {"about": "log₁₀ of rates in s⁻¹ over one saddle at one site, by harmonic transition-state theory. Each takes its method's energies, and r²SCAN+rVV10's quantum vibrations of the atoms that the zero-point terms cover, with those under 50 cm⁻¹ raised to that. The spread is that of the methods with dispersion. It isn't the whole error, since tunnelling, other paths, anharmonic motion and the other atoms' entropy are left out. None is given where a barrier is too low for the theory, or from a molecule that the method binds by under 3kT. They haven't been checked against measurements, and aren't rates of growth or etching.", "tables": [{"of": "From the gas over the saddle. It's for a free site and an ideal gas at 1 Torr, and holds while adsorbed molecules mostly desorb again. None is given where they would mostly fill the site.", "rates": [{"celsius": 25, "log10_per_second": {"r²SCAN+rVV10": -4.1, "HSE06-D3(BJ)": -6.5, "rev-vdW-DF2": -3.0, "RPBE": -20.5, "ωB97M-V on a cluster": -10.6}, "spread_in_decades": 7.6}, {"celsius": 250, "log10_per_second": {"r²SCAN+rVV10": -1.2, "HSE06-D3(BJ)": -2.6, "rev-vdW-DF2": -0.6, "RPBE": -10.6, "ωB97M-V on a cluster": -4.9}, "spread_in_decades": 4.3}, {"celsius": 600, "log10_per_second": {"r²SCAN+rVV10": 0.4, "HSE06-D3(BJ)": -0.4, "rev-vdW-DF2": 0.8, "RPBE": -5.2, "ωB97M-V on a cluster": -1.8}, "spread_in_decades": 2.6}]}, {"of": "From the adsorbed complex over the saddle. The molecule can desorb instead, so this doesn't rank gases by how readily they react.", "rates": [{"celsius": 25, "log10_per_second": {"r²SCAN+rVV10": 2.4, "HSE06-D3(BJ)": 0.2, "rev-vdW-DF2": 3.6, "RPBE": null}, "spread_in_decades": 3.4}, {"celsius": 250, "log10_per_second": {"r²SCAN+rVV10": 6.5, "HSE06-D3(BJ)": 5.3, "rev-vdW-DF2": 7.2, "RPBE": null}, "spread_in_decades": 1.9}]}, {"of": "Backwards from the path's end over the saddle.", "rates": [{"celsius": 25, "log10_per_second": {"r²SCAN+rVV10": -24.9, "HSE06-D3(BJ)": -24.5, "rev-vdW-DF2": -19.7, "RPBE": -18.2, "ωB97M-V on a cluster": -30.4}, "spread_in_decades": 10.7}, {"celsius": 250, "log10_per_second": {"r²SCAN+rVV10": -8.4, "HSE06-D3(BJ)": -8.2, "rev-vdW-DF2": -5.4, "RPBE": -4.6, "ωB97M-V on a cluster": -11.5}, "spread_in_decades": 6.1}, {"celsius": 600, "log10_per_second": {"r²SCAN+rVV10": 0.3, "HSE06-D3(BJ)": 0.5, "rev-vdW-DF2": 2.1, "RPBE": 2.6, "ωB97M-V on a cluster": -1.5}, "spread_in_decades": 3.6}]}]}, "notes": ["A separate search over sites and conformers found no product of this equation alone that lies more than 0.05 eV below this path's.", "ωB97M-V on a cluster gave no energy for the adsorbed complex. That calculation wasn't run."], "states": {"about": "All of these are r²SCAN+rVV10's, unless a key names another method. An atom's number is its place in the cell, and a bonded neighbour is any atom within about 1.3 times the sum of the covalent radii, which at a saddle can be a mere contact. Energies count from the surface before the step, with any arriving gas far away. An imaginary wavenumber is from DFT's curvature along a direction that the optimiser's model gave, so its size is roughly a lower limit. A slab's gap and edges are those of the whole thin slab at its k-points, surface states and underside included, so they aren't the material's own. Those points omit Γ, so they can overstate even the slab's gap, and serve only to compare states. Where a molecule has no bound empty level, its LUMO is a state of its box. The dipole is the whole cell's, and is positive where its positive end is on top. Bader's charges are left out where their basins were doubtful, and on a slab with covalent bonds between like atoms, where their signs can mislead. Hirshfeld's are on another scale, and are usually several times smaller. ", "in_order": [{"state": "the surface before the step", "is": "a minimum", "lengths_Å": {"Ge54–Ge46": 2.52}, "bonded_neighbours_Å": {"Ge46": "Si53 2.41, Ge33 2.43, Ge38 2.49, Ge54 2.52", "Ge54": "Cl81 2.18, Cl78 2.27, Si43 2.44, Ge46 2.52"}, "hirshfeld_charges_e": {"Ge46": -0.01, "Ge54": 0.22}, "gap_eV": {"r²SCAN+rVV10": 1.43, "HSE06-D3(BJ)": 1.85}, "band_edges_from_the_vacuum_eV": {"r²SCAN+rVV10": {"highest_filled": -6.29, "lowest_empty": -4.86}, "HSE06-D3(BJ)": {"highest_filled": -6.57, "lowest_empty": -4.73}}, "dipole_e_Å": -0.91}, {"state": "the arriving gas", "is": "a molecule of Cl₂", "lengths_Å": {"Cl83–Cl84": 1.99}, "bonded_neighbours_Å": {"Cl83": "Cl84 1.99", "Cl84": "Cl83 1.99"}, "hirshfeld_charges_e": {"Cl83": 0.0, "Cl84": 0.0}, "homo_lumo_gap_eV": {"r²SCAN+rVV10": 3.5, "HSE06-D3(BJ)": 4.8}}, {"state": "the adsorbed complex", "is": "a minimum off the path, the lowest that was found with the gas whole, which may lie at another site", "energy_eV": -0.22, "lengths_Å": {"Cl83–Cl84": 2.0, "Cl83–Cl81": 3.05, "Cl83–Cl82": 3.49}, "bonded_neighbours_Å": {"Cl81": "Ge54 2.20", "Cl82": "Si55 2.06", "Cl83": "Cl84 2.00", "Cl84": "Cl83 2.00"}, "hirshfeld_charges_e": {"Cl81": -0.12, "Cl82": -0.03, "Cl83": -0.01, "Cl84": -0.02}, "gap_eV": {"r²SCAN+rVV10": 1.41, "HSE06-D3(BJ)": 1.83}, "dipole_e_Å": -0.97}, {"state": "the path's start", "is": "a minimum", "energy_eV": -0.03, "lengths_Å": {"Ge54–Cl83": 6.22, "Ge46–Cl84": 5.09, "Cl83–Cl84": 2.0, "Ge54–Ge46": 2.5}}, {"state": "the saddle", "is": "a saddle", "energy_eV": 0.34, "lengths_Å": {"Ge54–Cl83": 4.46, "Ge46–Cl84": 2.99, "Cl83–Cl84": 2.09, "Ge54–Ge46": 2.73}, "angles_deg": {"Cl84–Cl83–Ge54": 22, "Ge46–Ge54–Cl83": 85, "Cl83–Cl84–Ge46": 161, "Ge54–Ge46–Cl84": 55}, "bonded_neighbours_Å": {"Ge46": "Si53 2.42, Ge33 2.50, Ge38 2.53, Ge54 2.73", "Ge54": "Cl78 2.19, Cl81 2.21, Cl84 2.64, Si43 2.38, Ge46 2.73", "Cl83": "Cl84 2.09", "Cl84": "Cl83 2.09, Ge54 2.64"}, "hirshfeld_charges_e": {"Ge46": 0.02, "Ge54": 0.19, "Cl83": -0.04, "Cl84": 0.03}, "gap_eV": {"r²SCAN+rVV10": 1.07, "HSE06-D3(BJ)": 1.56}, "dipole_e_Å": -0.93}, {"state": "the path's end", "is": "a minimum", "energy_eV": -1.93, "lengths_Å": {"Ge54–Cl83": 2.18, "Ge46–Cl84": 2.24, "Cl83–Cl84": 3.15, "Ge54–Ge46": 4.47}, "bonded_neighbours_Å": {"Ge46": "Cl84 2.24, Si53 2.36, Ge33 2.41, Ge38 2.46", "Ge54": "Cl83 2.18, Cl78 2.18, Cl81 2.19, Cl84 2.78, Si43 2.53", "Cl83": "Ge54 2.18", "Cl84": "Ge46 2.24, Ge54 2.78"}, "hirshfeld_charges_e": {"Ge46": 0.08, "Ge54": 0.25, "Cl83": -0.14, "Cl84": -0.07}, "gap_eV": {"r²SCAN+rVV10": 1.54, "HSE06-D3(BJ)": 1.98}, "dipole_e_Å": -1.06, "other_bonds_since_the_reactants": "Ge54–Cl84 formed"}]}, "structures": {"about": "Positions in Å of the reacting groups and the atoms that hold them, with the vacuum along +z. The minima and saddles are r²SCAN+rVV10's. The slab is periodic in its plane, so two bonded atoms may be printed a cell apart.", "the path's start": "Ge33 2.69 5.53 12.68; Ge38 -0.03 8.40 12.46; Si43 4.30 9.81 13.71; Ge46 1.26 7.07 14.04; Si53 -0.58 6.09 15.21; Ge54 2.88 8.62 15.15; Cl78 4.08 7.23 16.26; Cl81 2.79 10.18 16.73; Cl83 1.73 5.29 20.28; Cl84 2.75 6.23 18.84", "the saddle": "Ge33 2.69 5.51 12.66; Ge38 0.06 8.37 12.56; Si43 4.26 9.86 13.72; Ge46 1.37 6.96 14.20; Si53 -0.62 6.04 15.21; Ge54 3.17 8.61 15.43; Cl78 5.16 8.02 16.13; Cl81 2.95 10.16 16.98; Cl83 2.57 5.96 18.97; Cl84 2.35 6.66 17.01", "the path's end": "Ge33 2.71 5.36 12.36; Ge38 0.06 8.41 12.43; Si43 4.18 9.88 14.22; Ge46 1.24 6.69 13.73; Si53 -0.53 5.99 15.12; Ge54 3.63 9.16 16.58; Cl78 5.75 8.70 16.85; Cl81 3.12 11.03 17.60; Cl83 2.84 7.84 18.13; Cl84 2.97 6.88 15.13"}, "notes_on_the_results": {"doubts": ["The layer is crowded, with a Cl of the reacting atom 3.04 Å from another atom's, and the energies include that strain or its relief."]}, "run_times": ["search for the lowest product with the learned potential PET-MAD and D3(BJ), 2 runs (82 to 84 atoms): 246 to 259 s each on 16 vCPUs (AMD EPYC).", "relaxations with the learned potential PET-MAD and D3(BJ) (82 atoms): 155 s on 8 vCPUs (AMD EPYC).", "search for the step's paths with the learned potential PET-MAD and D3(BJ) (84 atoms): 2,464 s on 16 vCPUs (Intel Xeon).", "starts for a second search with the learned potential PET-MAD and D3(BJ) (84 atoms): 215 s on 8 vCPUs (AMD EPYC).", "searches for saddles and their ends with a learned potential, and not DFT (84 atoms): 252 s on one shared H100.", "first guesses at the step's saddles with the learned potential PET-MAD and D3(BJ) (84 atoms): 207 s on 16 vCPUs (AMD EPYC).", "relaxations with a learned potential, and not DFT (84 atoms): 40 s on one shared H100.", "single points of a molecule or a capped cluster in HSE06-D3(BJ), ωB97M-V, r²SCAN+rVV10, in a triple-zeta basis, in PySCF, 3 runs (20 to 22 atoms): 156 to 393 s each on 16 vCPUs (AMD EPYC).", "single points of a molecule or a capped cluster in HSE06-D3(BJ), ωB97M-V, r²SCAN+rVV10, in a triple-zeta basis, in PySCF (2 atoms): 11 s on 8 vCPUs (Intel Xeon)."]}